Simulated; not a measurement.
{"formula": "Ba3AgUS6", "space_group": "R-3c", "property": "orbital make-up of the electronic states", "method": {"name": "r²SCAN+rVV10, with Löwdin's projections of the states", "program": "our DFT code", "known_error": "In our tests on 61 crystals, our DFT code and VASP agreed within 0.05 eV on a centre and 1 point on a share nine times in ten, but another choice of orbitals often changes a share by 10 to 60% of itself, and typically moves a centre by 0.1 eV, or by 0.3 for an early metal's d and 0.7 for a metal's p."}, "notes": ["Our DFT code projects the states on free atoms' orbitals, made orthogonal by Löwdin's method, and our own script averages over energy, so counts and shares are approximate.", "A shell's centre is the mean energy of the middle 80% of its filled states, over all its element's atoms, and its marks are the means around their 10% and 90% points. Its count includes its share of the bonds, so a formally empty shell has one too.", "Energies are from the valence-band top, and states are counted down to −12 eV, or −17 for Ba 5p, U 6d and S 3p. A shell may have gaps between its marks, so its centre is a mean and needn't be a level. Weight in a distant band can pull a mark far out, and the centre too.", "In reality the 5f states of U are much changed by spin–orbit coupling and by correlation, which are left out, so their figures are only a rough guide.", "The shares of the highest filled and the lowest empty state are means over any states that are degenerate with them. Those within 0.3 eV can differ, since a flatter band nearby can outweigh that state.", "The rest of the states lies in shells that aren't named, such as most elements' outer s, or in no orbital, as between the atoms. Most metals' empty p shells aren't projected on, so their neighbours' counts and shares take in part of that weight.", "The empty d shell of Ba is projected on for the shares, and not for the counts.", "The d shells of Ba and U are wide enough to take in part of the neighbours' states, so their weight in the filled states can be too high.", "These states are calculated without spin–orbit coupling, which would split Ba 5p.", "The remaining notes are on the crystal's structure and ground state.", "A partly filled 5f shell has several states in r²SCAN, and a calculation can end in one that is up to 0.1 eV per atom above the lowest, with another gap and another ranking of the magnetic orders.", "The ground state's moments on uranium are the spins alone, without the orbital moments that spin–orbit coupling brings. The real moments on uranium, and their order, may be quite different, or they may vanish.", "r²SCAN puts the filled 5f levels of uranium too high and the empty ones too low, so the real gap may be much wider than r²SCAN's.", "With spin–orbit coupling a gap in r²SCAN+rVV10 is usually too narrow, so it needn't be nearer the real one than the gap without.", "r²SCAN+rVV10 can choose the wrong magnetic order, or give one to a crystal that really has none."], "caution": "The crystal's structure or ground state is in some doubt; see the notes after the results.", "values": {"filled_shells": {"Ag 4d": {"electrons_per_atom": 9.9, "centre_eV": -2.83, "lower_mark_eV": -3.6, "upper_mark_eV": -1.1}, "Ba 5p": {"electrons_per_atom": 6.0, "centre_eV": -12.34, "lower_mark_eV": -13.0, "upper_mark_eV": -11.1}, "U 6d": {"electrons_per_atom": 2.8, "centre_eV": null, "lower_mark_eV": null, "upper_mark_eV": -2.0}, "U 5f": {"electrons_per_atom": 2.9, "centre_eV": -0.93, "lower_mark_eV": -2.3, "upper_mark_eV": 0.0}, "S 3p": {"electrons_per_atom": 4.9, "centre_eV": -2.01, "lower_mark_eV": -3.4, "upper_mark_eV": -0.8}}, "shares_within_0.3_eV_of_the_valence_band_top_percent": {"U 5f": 70, "S 3p": 22, "Ag 4d": 4, "Ba 5d": 2, "the rest": 1}, "shares_within_0.3_eV_of_the_conduction_band_bottom_percent": {"U 5f": 68, "S 3p": 19, "Ba 5d": 7, "Ag 4d": 1, "the rest": 5}, "shares_of_the_highest_filled_state_percent": {"U 5f": 98, "Ba 5d": 1, "the rest": 1}, "shares_of_the_lowest_empty_state_percent": {"U 5f": 69, "S 3p": 13, "Ba 5d": 11, "U 6d": 1, "the rest": 6}}, "structure": {"cell": {"a": 12.209, "c": 13.889}, "sites": [["Ag", "6a", 0, 0, 0.25], ["Ba", "18e", 0.374, 0, 0.25], ["U", "6b", 0, 0, 0], ["S", "36f", 0.0263, 0.1848, 0.3895]], "relaxed_in": "r²SCAN+rVV10", "starting_structure": "a calculated one from the Materials Project"}, "ground_state": {"method": "r²SCAN+rVV10", "program": "our DFT code", "energy_above_hull_meV_per_atom": 0, "magnetic_order": "antiferromagnetic"}, "notes_on_the_results": {"notes": ["Part of U 6d lies far down, among the s bands, which pull its lower mark down to −12.2 eV, and can pull its centre too, which comes out at −4.79 eV, so neither is given as a value.", "The highest energy at which Ba 5p holds most of the states is −11.91 eV, with no empty range between that and the next filled states.", "The remaining notes are on the crystal's structure and ground state.", "The ground state's band edges weren't searched for again with spin–orbit coupling, so its gap with that may be too wide."]}, "run_times": {"this_property": ["Our DFT code, r²SCAN+rVV10 single point with density of states, 2 runs (44 atoms, 3×3×3 k-mesh, 175-point k-mesh for the density of states, spin-polarised): 4.7 to 5.5 min each on 16 vCPUs (AMD EPYC).", "Of these, the runs added for the analysis of the shells (methods run: r²SCAN+rVV10) used 87 vCPU-minutes.", "Of these, the runs added for the analysis of the band edges (methods run: r²SCAN+rVV10) used 75 vCPU-minutes.", "A calculation may also rest on runs that weren't added for it."]}}